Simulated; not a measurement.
{"material": "amorphous SiO₂/largely crystalline HfO₂ with an oxide layer of 75% Dy and 25% Ti", "family": "dipole layers between amorphous silica and largely crystalline hafnia", "design": {"dopant": "Dy", "codopant": "Ti", "share": 25}, "added_cations_1e14_per_cm2": {"Dy": 5.44, "Ti": 1.81}, "method": "Learned potentials made this structure. NEP89 quenched the two films, and PET-MAD relaxed them, and then, with every mass set to 25 u, melted the middle of the stack at 5000 K, held it at 3200 K for 4.5 ps, cooled it to 1400 K in 9 ps and then to 100 K, and relaxed it. r²SCAN in our DFT code at 500 eV (PAW, Γ point, dipole correction) then relaxed it for up to 12 steps, towards 0.12 eV/Å. Atoms tagged 0 stayed where the potentials put them, and those tagged 2 moved as one body. The undoped stacks' and crystalline oxides' values were calculated beforehand in our DFT code, with the same PAW files. A threshold shift is the vacuum step of a blank, which is the same stack with a layer of HfO₂, less this stack's. The learned potential is poor for open 4f shells, so it melted Y in place of Dy, and only the DFT relaxation tells the two apart. There Dy is trivalent, with its 4f electrons held in the core, so their levels are left out of the gap.", "check_against_measurements": "This method missed its check: for six elements, differences between mean shifts were 0.32 V off, where 0.25 was allowed and predicting no change gives 0.44. That supports a large change's direction, and not its size. The other quantities are unchecked. Measured with Dy alone, in other stacks: about −0.25 V from a 1 nm cap, of which an unknown share reached the interface (Van Elshocht et al., Journal of Vacuum Science and Technology B 27, 209, 2009). Measured with Ti alone, in other stacks: about +0.25 V for 1 nm of its oxide (Maeng et al., Applied Physics Letters 96, 082905, 2010).", "limits": "There is no silicon channel, gate metal or fixed charge, and the layer was put at the interface by hand. The potentials have no explicit long-range electrostatics. PET-MAD's energies favour large dipoles more than r²SCAN's do, so it probably exaggerates differences between layers. The slab's free faces can set its gap. The melt's height is fixed by an assumed volume for each oxide, which the added thickness mostly repeats.", "note": "This is one small glass. Its step scatters from glass to glass by 0.6 to 1.2 V, depending on the layer, so only the mean of many is a prediction. A state's shares are as our DFT code divides it among the atoms, and another division would give other shares.", "caution": "Some of these results are doubtful; see the notes after them.", "zero_of_the_shifts": "The blank only adds HfO₂ to HfO₂, which should shift nothing, yet its vacuum step lies 0.26 ± 0.05 V from that of the stack with no layer, for an unknown cause. So the zero of these shifts is unsure by about that much, and those from the blank were mostly more negative than the measured ones. This layer's mean shift is negative from the blank and positive from the stack with no layer, so the calculation doesn't show which way it moves a threshold.", "threshold_shift_of_all_cells_V": {"mean": -0.188, "standard_error": 0.069, "cells": 127, "mean_from_the_stack_with_no_layer": 0.077}, "r2SCAN": {"vacuum_step_hafnia_less_silica_eV": -1.819, "slab_gap_eV": 2.9, "highest_filled_state_shares": {"Si": 0.02, "O": 0.95, "Hf": 0.02, "Ti": 0.0, "Dy": 0.01}, "lowest_empty_state_shares": {"Si": 0.0, "O": 0.19, "Hf": 0.04, "Ti": 0.76, "Dy": 0.0}, "threshold_shift_V": 0.311, "largest_force_left_eV_per_angstrom": 0.52, "dopants": {"Dy": {"effective_coordination_number": 4.67, "oxygen_bond_angstrom": 2.236, "share_of_its_oxygens_on_Si": 0.48, "share_of_its_oxygens_on_Hf": 0.52}, "Ti": {"effective_coordination_number": 5.24, "oxygen_bond_angstrom": 1.936, "share_of_its_oxygens_on_Si": 0.18, "share_of_its_oxygens_on_Hf": 0.73}}, "Si_O_Si_bridges": 42, "oxygens_on_one_Si": 12, "O_O_bonds": 0}, "structure_from_the_learned_potentials": {"cell_angstrom": [10.5, 10.5, 29.0], "elements": "Si O O O O O O Si O Si O O Si O Si Si O O O O O O O Si O Si Si Si O Si O O Si O Si O O O Si Si O O O O O O Si Si O O O O O O Si Si O O O O O Si Si O O O O Si O Si O Si O Hf Hf O Hf Hf Hf O O Hf Hf O O Hf Hf O Hf O O O O O O O Hf O Hf Hf O O O Hf O O O O O O Hf O O Hf O O O Hf O O O Hf O O O Hf O Hf O O O O O O O Hf Hf O Hf Hf O O O O Ti O O Dy O O Dy O O O O O Dy Ti O Dy O Dy O O Dy", "tags": "000101010101000101100110101010011100000101101001111000110010110010111110122221212221221211212122211112212211221111111222222112211121212112212111111111111111111111111", "positions_angstrom": [[4.192, 7.309, 6.254], [10.113, 2.678, 6.93], [5.676, 0.878, 5.132], [5.509, 4.545, 11.09], [7.445, 2.252, 6.637], [6.088, 8.384, 14.273], [2.158, 2.069, 6.408], [7.25, 7.707, 15.166], [2.629, 6.923, 6.026], [0.725, 2.69, 12.19], [1.363, 6.406, 8.354], [2.531, 8.24, 10.232], [7.486, 5.762, 8.588], [6.693, 7.176, 8.475], [5.198, 10.013, 5.951], [8.06, 0.374, 9.703], [8.448, 8.192, 6.387], [7.724, 5.122, 10.034], [10.019, 1.799, 12.762], [10.499, 6.681, 5.987], [5.989, 3.708, 5.264], [3.486, 3.017, 10.549], [7.621, 1.267, 13.569], [3.377, 1.341, 7.204], [1.342, 3.599, 15.826], [1.363, 6.176, 6.727], [5.178, 9.371, 13.41], [5.959, 2.256, 6.014], [3.965, 0.06, 10.9], [1.162, 3.162, 7.09], [6.44, 9.789, 6.972], [9.99, 6.808, 11.654], [2.437, 6.642, 9.685], [8.673, 0.082, 11.206], [8.837, 1.728, 7.235], [5.156, 6.067, 5.894], [8.263, 9.516, 8.79], [6.666, 4.734, 7.634], [5.213, 7.354, 9.092], [0.643, 5.777, 12.073], [4.788, 8.552, 5.348], [5.459, 1.981, 11.886], [4.056, 6.221, 9.636], [4.737, 2.256, 7.114], [6.467, 0.646, 9.874], [1.644, 3.34, 8.646], [6.424, 5.077, 6.04], [5.505, 0.536, 11.149], [6.145, 9.964, 12.216], [4.335, 3.662, 13.253], [1.92, 2.673, 13.268], [8.926, 6.031, 7.905], [8.643, 1.626, 8.842], [3.774, 10.405, 6.62], [4.588, 3.391, 11.667], [6.938, 5.238, 11.491], [4.245, 7.67, 7.851], [7.83, 5.786, 5.539], [5.171, 8.504, 10.196], [1.404, 4.589, 6.403], [0.172, 4.197, 11.989], [8.881, 0.681, 12.809], [8.938, 6.659, 6.394], [8.978, 0.225, 6.622], [3.948, 8.63, 12.6], [2.813, 1.052, 8.701], [1.841, 5.838, 10.948], [2.304, 2.288, 9.703], [1.18, 1.928, 10.803], [3.791, 8.924, 10.981], [7.499, 4.409, 12.76], [8.029, 9.513, 7.18], [0.787, 1.462, 19.257], [9.507, 1.51, 23.441], [4.259, 9.344, 22.34], [0.761, 7.904, 23.865], [6.008, 1.508, 23.442], [1.075, 2.256, 17.257], [9.507, 6.76, 23.44], [1.97, 6.343, 17.668], [2.509, 8.227, 22.048], [7.757, 9.346, 22.344], [2.509, 6.756, 23.437], [4.217, 4.212, 20.218], [0.755, 5.464, 23.807], [0.758, 4.093, 22.339], [9.588, 5.33, 19.683], [7.753, 5.466, 23.814], [2.526, 0.339, 19.715], [7.852, 8.733, 16.299], [7.759, 2.658, 23.868], [3.056, 1.346, 17.918], [6.009, 2.979, 22.052], [1.321, 0.604, 16.067], [7.76, 7.908, 23.868], [4.258, 7.905, 23.866], [7.757, 4.096, 22.342], [8.432, 7.219, 14.197], [7.822, 8.503, 18.357], [6.112, 0.68, 19.717], [4.289, 9.655, 20.233], [2.508, 2.976, 22.047], [4.256, 2.655, 23.866], [4.49, 8.413, 18.64], [7.753, 0.217, 23.816], [9.496, 0.257, 21.857], [6.038, 9.795, 18.274], [2.521, 9.262, 18.354], [0.761, 2.655, 23.865], [2.504, 0.252, 21.855], [2.342, 5.35, 19.558], [9.36, 3.984, 18.219], [3.994, 6.694, 19.552], [1.109, 6.032, 15.639], [4.708, 0.09, 14.357], [9.877, 5.362, 15.894], [5.948, 2.1, 18.205], [0.759, 9.343, 22.34], [9.507, 8.231, 22.052], [6.004, 0.256, 21.856], [0.755, 0.214, 23.809], [4.258, 4.094, 22.339], [2.505, 5.502, 21.855], [8.026, 1.549, 19.466], [6.296, 7.188, 18.673], [6.008, 6.757, 23.441], [6.002, 5.505, 21.854], [5.804, 5.491, 19.703], [0.781, 9.546, 20.218], [0.814, 6.699, 19.875], [4.259, 0.214, 23.812], [5.254, 4.571, 17.997], [6.009, 8.23, 22.053], [9.174, 7.048, 18.627], [9.496, 5.506, 21.855], [8.013, 2.702, 17.618], [9.661, 0.364, 19.732], [9.508, 2.981, 22.052], [2.508, 1.507, 23.439], [0.778, 8.025, 18.374], [4.258, 5.463, 23.811], [4.259, 1.647, 20.041], [7.644, 4.695, 20.145], [0.727, 4.236, 20.258], [2.851, 3.476, 14.643], [6.643, 6.317, 15.757], [1.09, 6.054, 13.62], [8.208, 4.953, 14.724], [4.256, 8.256, 16.676], [2.524, 3.714, 18.296], [3.395, 0.017, 16.175], [7.237, 3.233, 15.827], [9.683, 9.57, 18.135], [3.907, 2.319, 15.548], [6.848, 6.82, 11.742], [3.156, 5.271, 15.198], [8.483, 8.103, 12.196], [4.216, 2.914, 18.633], [7.842, 9.546, 20.155], [4.592, 6.064, 16.485], [9.375, 9.84, 13.597], [9.94, 9.914, 15.798], [9.525, 1.552, 16.984], [0.59, 8.047, 16.275], [5.87, 2.222, 14.258]]}, "structure_after_r2SCAN": {"cell_angstrom": [10.5, 10.5, 29.0], "elements": "Si O O O O O O Si O Si O O Si O Si Si O O O O O O O Si O Si Si Si O Si O O Si O Si O O O Si Si O O O O O O Si Si O O O O O O Si Si O O O O O Si Si O O O O Si O Si O Si O Hf Hf O Hf Hf Hf O O Hf Hf O O Hf Hf O Hf O O O O O O O Hf O Hf Hf O O O Hf O O O O O O Hf O O Hf O O O Hf O O O Hf O O O Hf O Hf O O O O O O O Hf Hf O Hf Hf O O O O Ti O O Dy O O Dy O O O O O Dy Ti O Dy O Dy O O Dy", "tags": "000101010101000101100110101010011100000101101001111000110010110010111110122221212221221211212122211112212211221111111222222112211121212112212111111111111111111111111", "positions_angstrom": [[4.192, 7.309, 6.254], [10.113, 2.678, 6.93], [5.676, 0.878, 5.132], [5.459, 4.44, 11.193], [7.445, 2.252, 6.637], [5.788, 7.847, 14.049], [2.158, 2.069, 6.408], [7.201, 7.294, 14.672], [2.629, 6.923, 6.026], [0.622, 2.583, 12.074], [1.363, 6.406, 8.354], [2.444, 8.172, 10.139], [7.486, 5.762, 8.588], [6.693, 7.176, 8.475], [5.198, 10.013, 5.951], [7.963, 0.395, 9.655], [8.448, 8.192, 6.387], [7.673, 4.988, 9.966], [9.834, 1.831, 12.693], [10.499, 6.681, 5.987], [5.989, 3.708, 5.264], [3.427, 2.92, 10.65], [7.595, 1.016, 13.723], [3.377, 1.341, 7.204], [0.844, 3.107, 15.376], [1.363, 6.176, 6.727], [4.994, 9.064, 13.367], [5.959, 2.256, 6.014], [3.855, 0.004, 10.937], [1.162, 3.162, 7.09], [6.44, 9.789, 6.972], [9.961, 6.661, 11.125], [2.463, 6.575, 9.626], [8.526, 0.115, 11.15], [8.837, 1.728, 7.235], [5.156, 6.067, 5.894], [8.263, 9.516, 8.79], [6.666, 4.734, 7.634], [5.213, 7.354, 9.092], [0.588, 5.734, 11.802], [4.788, 8.552, 5.348], [5.417, 1.837, 11.965], [4.097, 6.201, 9.628], [4.737, 2.256, 7.114], [6.36, 0.583, 9.875], [1.644, 3.34, 8.646], [6.424, 5.077, 6.04], [5.421, 0.412, 11.178], [5.997, 9.819, 12.279], [4.313, 3.49, 13.379], [1.91, 2.395, 13.025], [8.926, 6.031, 7.905], [8.643, 1.626, 8.842], [3.774, 10.405, 6.62], [4.555, 3.27, 11.774], [6.91, 5.18, 11.411], [4.245, 7.67, 7.851], [7.83, 5.786, 5.539], [5.093, 8.545, 10.146], [1.404, 4.589, 6.403], [0.174, 4.139, 11.981], [8.791, 0.601, 12.74], [8.938, 6.659, 6.394], [8.978, 0.225, 6.622], [3.762, 8.434, 12.486], [2.813, 1.052, 8.701], [1.896, 5.67, 10.824], [2.271, 2.264, 9.702], [1.03, 1.86, 10.663], [3.674, 8.871, 10.905], [7.605, 4.434, 12.644], [8.029, 9.513, 7.18], [0.372, 1.063, 18.966], [9.098, 0.994, 22.857], [3.85, 8.827, 21.756], [0.352, 7.388, 23.281], [5.599, 0.992, 22.858], [0.483, 2.115, 17.037], [9.098, 6.243, 22.856], [1.688, 6.235, 17.392], [2.1, 7.71, 21.464], [7.348, 8.83, 21.76], [2.1, 6.24, 22.853], [3.842, 3.726, 19.606], [0.346, 4.947, 23.223], [0.349, 3.576, 21.755], [9.265, 4.911, 19.122], [7.344, 4.95, 23.23], [2.124, -0.042, 19.206], [7.556, 8.378, 15.841], [7.35, 2.142, 23.283], [2.506, 1.005, 17.458], [5.6, 2.462, 21.468], [0.697, 0.476, 15.772], [7.351, 7.391, 23.284], [3.849, 7.388, 23.282], [7.348, 3.58, 21.758], [8.456, 7.102, 13.73], [7.348, 8.026, 17.833], [5.598, 0.165, 19.177], [3.882, 9.17, 19.674], [2.1, 2.46, 21.463], [3.847, 2.139, 23.282], [3.98, 7.873, 18.047], [7.344, -0.3, 23.232], [9.087, -0.259, 21.272], [5.53, 9.265, 17.714], [2.165, 8.956, 17.808], [0.352, 2.138, 23.281], [2.095, -0.264, 21.271], [1.986, 5.007, 19.061], [9.321, 3.53, 17.609], [3.685, 6.28, 19.26], [1.109, 6.297, 15.267], [4.477, -0.293, 14.387], [9.951, 5.545, 15.645], [5.542, 1.647, 17.672], [0.35, 8.826, 21.755], [9.098, 7.714, 21.468], [5.595, -0.261, 21.272], [0.346, -0.303, 23.225], [3.849, 3.577, 21.755], [2.096, 4.986, 21.27], [7.461, 1.163, 19.281], [5.82, 6.652, 17.924], [5.6, 6.24, 22.857], [5.593, 4.989, 21.27], [5.341, 5.016, 19.077], [0.366, 9.07, 19.634], [0.354, 6.274, 19.449], [3.85, -0.303, 23.228], [4.789, 4.186, 17.337], [5.6, 7.713, 21.468], [8.725, 6.601, 18.15], [9.087, 4.99, 21.271], [7.54, 2.466, 17.547], [9.161, 0.008, 19.123], [9.099, 2.464, 21.468], [2.1, 0.991, 22.855], [0.325, 7.723, 18.03], [3.849, 4.946, 23.226], [3.825, 1.205, 19.452], [7.258, 4.081, 19.27], [0.372, 3.804, 19.702], [2.508, 3.188, 14.585], [6.821, 5.839, 15.28], [0.992, 6.292, 13.265], [8.445, 4.431, 14.58], [3.743, 7.613, 16.088], [2.074, 3.406, 17.772], [2.643, -0.432, 15.806], [7.076, 2.984, 15.696], [9.213, 9.079, 17.692], [3.619, 2.088, 15.546], [6.8, 6.786, 11.49], [2.753, 4.996, 15.009], [8.557, 8.021, 11.794], [3.759, 2.458, 17.929], [7.367, 9.065, 19.589], [4.665, 5.688, 15.686], [9.402, 9.694, 13.274], [9.477, 9.743, 15.492], [8.916, 1.049, 17.087], [0.544, 8.175, 15.877], [5.624, 1.822, 14.367]]}, "notes_on_the_results": {"known_limit": "Where our DFT code holds a lanthanide's 4f shell in the core, it uses pslibrary's PAW files with an added f projector. That projector was set by agreement with VASP, so a repeat in VASP isn't wholly independent. "}, "run_times": ["melt and quench of 2 cells with the learned potential PET-MAD, 64 runs (165 atoms): 1,990 to 5,839 s each on 4 vCPUs (AMD EPYC, Intel Xeon).", "r²SCAN relaxation in our DFT code, 128 runs (165 atoms): 114 to 1,464 s each on 16 vCPUs (AMD EPYC, Intel Xeon).", "HSE06 single point in our DFT code, 4 runs (165 atoms): 517 to 882 s each on 16 vCPUs (AMD EPYC)."]}